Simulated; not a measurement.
{"formula": "Ba3Sr2Bi3", "space_group": "P6_3/mcm", "property": "relaxed structure and formation energy", "method": {"name": "r²SCAN+rVV10", "program": "our DFT code", "known_error": "On compounds with a large volume per atom in our tests, it missed measured formation enthalpies by 0.06 eV per atom and volumes by 1.7% on average. Its competing phases and elements may have used any of our builds. Put on one zero, their energies agreed within 0.13 meV per atom in nine of ten, but about one magnetic run in fifty ended in another state."}, "notes": ["The values with spin–orbit coupling rest on a further run, with no atom moved and the spins started along c. All the others leave it out. In our tests on six compounds, our DFT code and VASP differed by 0.01 eV per atom on average in the coupling's effect on the formation energy.", "Without spin–orbit coupling, which lowers free atoms of Tl, Pb, Bi and Po, the cohesive energy is too high.", "The formation energy is relative to bcc Ba, fcc Sr (ferromagnetic in r²SCAN+rVV10, unlike the real metal; the moments lower that metal by about 8 meV per Sr atom) and rhombohedral Bi.", "Our list of phases has no other structure of this formula, so none was compared.", "Its gap is called direct or indirect in the zone of the magnetic cell, which is twice as large as the crystal's primitive cell and folds its bands.", "Its band edges weren't searched for again with spin–orbit coupling, so its gap with that may be too wide. Its two gaps alone don't show whether spin–orbit coupling has inverted the bands.", "Without spin–orbit coupling, the gap in r²SCAN+rVV10 of a compound of Pb, Bi or Po can be far wider than the real one, as it is in PbTe and Bi₂Te₃.", "With spin–orbit coupling a gap in r²SCAN+rVV10 is usually too narrow, unless the bands are inverted, so it needn't be nearer the real one than the gap without.", "r²SCAN+rVV10 can choose the wrong magnetic order, or give one to a crystal that really has none."], "values": {"formation_energy_eV_per_atom": -1.124, "energy_above_hull_meV_per_atom": 7, "cohesive_energy_eV_per_atom": 3.4, "band_gap_eV": 0.26, "gap_is_direct": true, "least_direct_gap_eV": 0.26, "density_g_per_cm3": 6.09, "volume_Å3_per_atom": 41.37, "magnetic_order": "antiferromagnetic", "kind_of_order_is_decided_in_this_method": true, "net_moment_μB_per_formula_unit": 0.0, "formation_energy_with_spin_orbit_eV_per_atom": -1.106, "band_gap_with_spin_orbit_eV": 0.14, "dimensions_of_bonding": 3, "is_polar": false, "nearest_neighbours_Å": {"Ba–Bi": 3.46, "Sr–Bi": 3.62}, "neighbours": {"Ba": "5 Bi (2 at 3.46, 1 at 3.53 and 2 at 4.06 Å), 4 Sr at 4.25 Å and 2 Ba at 4.40 Å", "Sr": "6 Bi at 3.62 Å, 2 Sr at 3.81 Å and 6 Ba at 4.25 Å", "Bi": "5 Ba (2 at 3.46, 1 at 3.53 and 2 at 4.06 Å) and 4 Sr at 3.62 Å"}, "lowest_mixture_of_other_formulas": [{"formula": "Ba5Bi3", "space_group": "P6_3/mcm", "share_of_atoms": 0.6, "formation_energy_eV_per_atom": -1.155, "structure_is_from": "the Materials Project"}, {"formula": "Sr5Bi3", "space_group": "P6_3/mcm", "share_of_atoms": 0.4, "formation_energy_eV_per_atom": -1.096, "structure_is_from": "the Materials Project"}], "energy_above_that_mixture_meV_per_atom": 7}, "structure": {"cell": {"a": 10.013, "c": 7.624}, "sites": [["Ba", "6g", 0.2539, 0, 0.25], ["Sr", "4d", "1/3", "2/3", 0], ["Bi", "6g", 0.6062, 0, 0.25]], "relaxed_in": "r²SCAN+rVV10", "before_relaxation": {"source": "a calculated one from the Alexandria database", "space_group": "P6_3/mcm", "cell": {"a": 10.134, "c": 7.721}, "sites": [["Ba", "6g", 0.2541, 0, 0.25], ["Sr", "4d", "1/3", "2/3", 0], ["Bi", "6g", 0.6061, 0, 0.25]]}}, "notes_on_the_results": {"notes": ["DFT reaches this structure both by itself and after a learned potential has taken the relaxation's first steps. No distortion of lower symmetry was looked for, except any that an order of spins or orbitals brings, so the crystal may be unstable against one.", "The hull is built from a list of measured and predicted phases of these elements, in the same method. Most of those were relaxed by a learned potential and then loosely by DFT, which in a few left the potential's cell as it was. Unlike the crystal, the competing phases and elements weren't searched for opposed orders of spins that no one atom holds, which could lower some of them.", "Each spin is spread over several atoms or lies between them. The spin density's absolute value adds up to 0.89 μB per formula unit, and the moments within atomic spheres, without their signs, to 0.10. The state that counts as parallel spins has a net moment of 1.00 μB per formula unit."]}, "run_times": {"relaxation_and_ground_state": ["The learned potential PET-MAD, first guess at the structure, which DFT may not use (16 atoms): 12 s on 4 vCPUs (AMD EPYC).", "Our DFT code, r²SCAN+rVV10 single point, 3 runs (16 atoms): from 11 s (80 k-points, light settings) to 30 s (3×3×3 k-mesh, spin-polarised) on 4 vCPUs (AMD EPYC), summing to 69 s.", "Our DFT code, r²SCAN+rVV10 single point, 7 runs (spin-polarised, light settings): from 10 s (16 atoms, 80 k-points) to 30 s (32 atoms, 40 k-points) on 16 vCPUs (AMD EPYC), summing to 2.4 min.", "Our DFT code, r²SCAN+rVV10 relaxation, 5 runs (16 atoms): from 11 s (175 k-points, 2 steps) to 28 s (80 k-points, spin-polarised, 6 steps) on 16 vCPUs (AMD EPYC), summing to 95 s.", "Our DFT code, r²SCAN+rVV10 single point, 11 runs (spin-polarised): from 33 s (16 atoms, 4×4×4 k-mesh, light settings) to 5.3 min (32 atoms, 32 k-points, light settings) on 4 vCPUs (Intel Xeon), summing to 21 min.", "Our DFT code, r²SCAN+rVV10 single point, 6 runs (32 atoms, spin-polarised): from 2.9 min (144 k-points) to 4.9 min (240 k-points) on 16 vCPUs (Intel Xeon), summing to 24 min.", "Our DFT code, r²SCAN+rVV10 single point (32 atoms, 240 k-points, spin-polarised): 8.1 min on 32 vCPUs (Intel Xeon).", "Our DFT code, r²SCAN+rVV10 single point (16 atoms, 36 k-points, spin-polarised, light settings): 2.3 min on 4 vCPUs (Intel Xeon).", "Our DFT code, r²SCAN+rVV10 relaxation (32 atoms, 144 k-points, spin-polarised, 3 steps): 21 min on 16 vCPUs (Intel Xeon).", "Our DFT code, r²SCAN+rVV10 single point with band energies, 3 runs (32 atoms, spin-polarised): from 84 s (16 k-points, bands at 9 k-points) to 4.8 min (144 k-points, bands at 35 k-points) on 16 vCPUs (Intel Xeon), summing to 9.6 min.", "Our DFT code, r²SCAN+rVV10+SOC single point with band energies (32 atoms, 16 k-points, bands at 9 k-points): 41 min on 16 vCPUs (Intel Xeon).", "Together these used 32 vCPU-hours."]}}